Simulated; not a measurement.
{"material": "amorphous SiO₂/largely crystalline HfO₂ with an oxide layer of 75% Ga and 25% Te", "family": "dipole layers between amorphous silica and largely crystalline hafnia", "design": {"dopant": "Te", "codopant": "Ga", "share": 75}, "added_cations_1e14_per_cm2": {"Ga": 5.44, "Te": 1.81}, "method": "Learned potentials made this structure. NEP89 quenched the two films, and PET-MAD relaxed them, and then, with every mass set to 25 u, melted the middle of the stack at 5000 K, held it at 3200 K for 4.5 ps, cooled it to 1400 K in 9 ps and then to 100 K, and relaxed it. r²SCAN at 500 eV (PAW, Γ point, dipole correction) then relaxed it for up to 12 steps, towards 0.12 eV/Å. Atoms tagged 0 stayed where the potentials put them, and those tagged 2 moved as one body. The undoped stacks' and crystalline oxides' values were calculated beforehand in the DFT code, with the same PAW files. A threshold shift is the vacuum step of a blank, which is the same stack with a layer of HfO₂, less this stack's.", "check_against_measurements": "This method missed its check: for six elements, differences between mean shifts were 0.32 V off, where 0.25 was allowed and predicting no change gives 0.44. That supports a large change's direction, and not its size. The other quantities are unchecked. No measured shift was compared for Ga. No measured shift was compared for Te.", "limits": "There is no silicon channel, gate metal or fixed charge, and the layer was put at the interface by hand. The potentials have no explicit long-range electrostatics. PET-MAD's energies favour large dipoles more than r²SCAN's do, so it probably exaggerates differences between layers. The slab's free faces can set its gap. The melt's height is fixed by an assumed volume for each oxide, which the added thickness mostly repeats.", "note": "This is one small glass. Its step scatters from glass to glass by 0.6 to 1.2 V, depending on the layer, so only the mean of many is a prediction. A state's shares are as the DFT code divides it among the atoms, and another division would give other shares.", "zero_of_the_shifts": "The blank only adds HfO₂ to HfO₂, which should shift nothing, yet its vacuum step lies 0.26 ± 0.05 V from that of the stack with no layer, for an unknown cause. So the zero of these shifts is unsure by about that much, and those from the blank were mostly more negative than the measured ones. This layer's mean shift is negative from the blank and positive from the stack with no layer, so the calculation doesn't show which way it moves a threshold.", "threshold_shift_of_all_cells_V": {"mean": -0.071, "standard_error": 0.067, "cells": 128, "mean_from_the_stack_with_no_layer": 0.193}, "r2SCAN": {"vacuum_step_hafnia_less_silica_eV": -1.524, "slab_gap_eV": 4.083, "highest_filled_state_shares": {"O": 0.89, "Si": 0.0, "Hf": 0.02, "Ga": 0.04, "Te": 0.06}, "lowest_empty_state_shares": {"O": 0.39, "Si": 0.0, "Hf": 0.6, "Ga": 0.0, "Te": 0.0}, "threshold_shift_V": 0.294, "largest_force_left_eV_per_angstrom": 0.11, "dopants": {"Ga": {"effective_coordination_number": 4.43, "oxygen_bond_angstrom": 1.905, "share_of_its_oxygens_on_Si": 0.05, "share_of_its_oxygens_on_Hf": 0.75}, "Te": {"effective_coordination_number": 3.0, "oxygen_bond_angstrom": 1.889, "share_of_its_oxygens_on_Si": 0.0, "share_of_its_oxygens_on_Hf": 0.67}}, "Si_O_Si_bridges": 46, "oxygens_on_one_Si": 4, "O_O_bonds": 0}, "structure_from_the_learned_potentials": {"cell_angstrom": [10.5, 10.5, 29.0], "elements": "O Si O O Si Si O O O O O Si O Si O Si O O Si O O O O Si Si O Si O Si O Si O O O Si Si O O Si O O O Si O Si O Si Si Si O O O Si Si O O O Si O O O O O O O Si O O O O O O O O O Hf Hf O O O O O O O O Hf O O O O O O O Hf O O O O O O Hf Hf O O O O Hf O Hf Hf O O O Hf Hf O O O O Hf O O O Hf O Hf O O O Hf Hf Hf O Hf O Hf O Hf Hf Hf Hf O O Hf O Ga Ga Ga O O O O O Ga Te O Ga O O O O O Ga Te O", "tags": "100000110010011000101101101111001010101110010001001100001110001000001010212211122222122112221212211112211111122111121221112122222222221111221111111111111111111111111", "positions_angstrom": [[8.445, 9.409, 9.636], [5.124, 1.172, 6.235], [5.323, 3.706, 8.573], [8.865, 1.651, 5.938], [7.66, 2.62, 6.457], [10.136, 1.412, 6.908], [7.829, 1.512, 12.341], [3.725, 0.523, 10.522], [8.237, 4.099, 6.205], [4.528, 6.225, 8.579], [0.186, 8.184, 12.283], [8.641, 9.618, 8.065], [7.549, 8.554, 5.214], [3.817, 1.392, 11.915], [3.656, 2.934, 11.532], [0.167, 6.698, 8.599], [8.772, 8.165, 7.363], [3.753, 8.69, 9.04], [2.898, 10.012, 9.522], [9.89, 0.076, 7.787], [9.929, 4.124, 10.21], [3.918, 9.154, 15.057], [0.75, 8.021, 7.803], [9.669, 7.195, 11.56], [1.679, 8.84, 12.136], [2.434, 0.303, 8.099], [7.329, 8.683, 10.562], [8.136, 7.711, 11.57], [2.426, 3.676, 10.834], [3.2, 4.683, 9.901], [5.025, 7.752, 8.624], [9.002, 6.321, 5.395], [6.268, 1.768, 10.258], [10.246, 2.674, 7.937], [9.42, 1.629, 12.081], [6.013, 2.256, 8.77], [10.125, 0.481, 12.916], [3.163, 4.462, 7.176], [10.449, 2.717, 9.561], [1.453, 4.466, 11.858], [6.612, 9.843, 11.396], [3.552, 1.296, 5.855], [1.809, 5.321, 6.874], [2.955, 7.84, 12.296], [9.44, 5.14, 6.423], [1.423, 5.681, 8.427], [2.34, 0.419, 6.489], [10.331, 4.387, 11.784], [8.935, 7.883, 5.755], [7.305, 10.165, 7.341], [1.75, 9.516, 10.621], [9.839, 3.109, 12.633], [4.047, 4.688, 8.568], [1.264, 8.144, 6.254], [5.156, 1.198, 7.873], [0.493, 4.634, 6.153], [6.236, 7.889, 9.696], [6.542, 0.932, 11.612], [9.717, 1.563, 10.459], [9.471, 5.82, 7.901], [0.996, 1.225, 6.084], [10.416, 8.448, 5.35], [6.926, 7.957, 16.231], [2.024, 6.709, 6.007], [6.22, 2.295, 5.745], [6.49, 9.203, 6.292], [7.465, 2.416, 8.061], [5.609, 8.139, 7.148], [10.234, 7.063, 10.064], [2.268, 9.375, 5.967], [1.538, 2.634, 9.937], [5.518, 10.246, 5.558], [4.346, 4.985, 23.736], [2.906, 8.326, 19.771], [6.83, 10.234, 21.969], [8.305, 3.234, 23.356], [9.233, 6.695, 19.616], [10.479, 7.102, 18.094], [5.34, 3.622, 18.075], [1.58, 3.231, 21.97], [4.348, 8.483, 23.733], [6.827, 3.235, 21.973], [9.552, 3.243, 21.768], [4.348, 1.484, 23.733], [2.227, 7.997, 16.97], [5.715, 4.985, 22.263], [4.305, 10.236, 21.776], [7.004, 2.328, 16.31], [4.974, 6.913, 17.987], [1.58, 6.731, 21.972], [1.906, 1.479, 23.783], [9.6, 1.486, 23.722], [8.131, 1.56, 19.744], [0.466, 4.981, 22.255], [8.961, 0.671, 15.572], [7.16, 8.485, 23.784], [1.905, 4.979, 23.785], [10.418, 10.231, 18.105], [4.928, 1.443, 20.012], [0.26, 1.437, 20.066], [1.108, 1.44, 18.04], [0.47, 8.48, 22.253], [4.301, 6.736, 21.778], [1.439, 0.793, 15.969], [5.496, 8.493, 20.125], [4.526, 1.306, 16.083], [0.054, 10.299, 14.737], [10.259, 8.53, 15.422], [6.658, 8.4, 18.306], [0.47, 1.48, 22.252], [7.16, 1.483, 23.783], [2.444, 0.055, 18.694], [8.171, 8.581, 19.74], [9.114, 10.361, 19.665], [4.181, 3.326, 19.64], [1.906, 8.482, 23.784], [1.81, 6.387, 14.622], [6.829, 6.734, 21.974], [1.582, 10.232, 21.967], [3.199, 0.5, 14.963], [4.883, 9.468, 17.78], [5.459, 5.063, 20.121], [9.598, 4.986, 23.729], [9.319, 3.119, 19.708], [9.6, 8.483, 23.724], [8.306, 6.732, 23.357], [4.3, 3.239, 21.778], [9.553, 6.735, 21.768], [7.158, 4.984, 23.786], [3.051, 3.23, 23.362], [8.306, 10.232, 23.354], [5.717, 1.483, 22.262], [9.556, 10.235, 21.768], [3.052, 10.23, 23.36], [0.146, 8.467, 20.21], [4.076, 6.687, 19.736], [1.679, 5.214, 16.924], [1.305, 8.746, 18.584], [3.052, 6.73, 23.362], [5.718, 8.484, 22.261], [4.181, 10.095, 19.584], [0.179, 4.987, 20.026], [6.637, 4.992, 16.472], [0.43, 6.804, 16.083], [1.719, 9.526, 13.664], [1.403, 4.48, 18.592], [3.054, 5.273, 15.623], [4.113, 8.078, 16.657], [3.949, 3.79, 15.294], [9.652, 5.749, 12.294], [8.129, 4.654, 19.499], [2.842, 1.176, 13.152], [4.255, 6.705, 15.314], [5.242, 3.024, 16.294], [7.307, 6.326, 15.334], [10.48, 3.147, 18.036], [3.113, 7.681, 14.101], [7.57, 10.24, 17.83], [2.512, 2.809, 18.624], [2.907, 5.103, 19.581], [5.281, 1.158, 12.585], [9.135, 5.981, 15.725], [6.62, 5.017, 18.413], [7.16, 0.482, 16.068], [7.58, 6.642, 18.424]]}, "structure_after_r2SCAN": {"cell_angstrom": [10.5, 10.5, 29.0], "elements": "O Si O O Si Si O O O O O Si O Si O Si O O Si O O O O Si Si O Si O Si O Si O O O Si Si O O Si O O O Si O Si O Si Si Si O O O Si Si O O O Si O O O O O O O Si O O O O O O O O O Hf Hf O O O O O O O O Hf O O O O O O O Hf O O O O O O Hf Hf O O O O Hf O Hf Hf O O O Hf Hf O O O O Hf O O O Hf O Hf O O O Hf Hf Hf O Hf O Hf O Hf Hf Hf Hf O O Hf O Ga Ga Ga O O O O O Ga Te O Ga O O O O O Ga Te O", "tags": "100000110010011000101101101111001010101110010001001100001110001000001010212211122222122112221212211112211111122111121221112122222222221111221111111111111111111111111", "positions_angstrom": [[8.434, 9.392, 9.637], [5.124, 1.172, 6.235], [5.323, 3.706, 8.573], [8.865, 1.651, 5.938], [7.66, 2.62, 6.457], [10.136, 1.412, 6.908], [7.788, 1.669, 12.318], [3.67, 0.477, 10.536], [8.237, 4.099, 6.205], [4.528, 6.225, 8.579], [-0.091, 8.244, 12.204], [8.641, 9.618, 8.065], [7.549, 8.554, 5.214], [3.755, 1.287, 11.972], [3.444, 2.834, 11.702], [0.167, 6.698, 8.599], [8.772, 8.165, 7.363], [3.753, 8.69, 9.04], [2.871, 9.984, 9.504], [9.89, 0.076, 7.787], [9.841, 4.089, 10.206], [3.444, 8.35, 14.853], [0.75, 8.021, 7.803], [9.516, 7.109, 11.514], [1.511, 8.625, 11.969], [2.434, 0.303, 8.099], [7.296, 8.714, 10.567], [7.987, 7.598, 11.509], [2.378, 3.631, 10.829], [3.26, 4.58, 9.929], [5.025, 7.752, 8.624], [9.002, 6.321, 5.395], [6.232, 1.74, 10.242], [10.246, 2.674, 7.937], [9.385, 1.608, 12.068], [6.013, 2.256, 8.77], [9.974, 0.378, 12.853], [3.163, 4.462, 7.176], [10.395, 2.696, 9.56], [1.404, 4.535, 11.744], [6.685, 9.881, 11.474], [3.552, 1.296, 5.855], [1.809, 5.321, 6.874], [2.535, 7.379, 12.102], [9.44, 5.14, 6.423], [1.423, 5.681, 8.427], [2.34, 0.419, 6.489], [10.298, 4.357, 11.762], [8.935, 7.883, 5.755], [7.305, 10.165, 7.341], [1.701, 9.396, 10.532], [9.932, 3.048, 12.626], [4.047, 4.688, 8.568], [1.264, 8.144, 6.254], [5.156, 1.198, 7.873], [0.493, 4.634, 6.153], [6.184, 7.953, 9.714], [6.534, 0.982, 11.628], [9.663, 1.535, 10.438], [9.471, 5.82, 7.901], [0.996, 1.225, 6.084], [10.416, 8.448, 5.35], [6.458, 7.116, 15.917], [2.024, 6.709, 6.007], [6.22, 2.295, 5.745], [6.49, 9.203, 6.292], [7.465, 2.416, 8.061], [5.609, 8.139, 7.148], [10.204, 7.006, 10.07], [2.268, 9.375, 5.967], [1.485, 2.62, 9.917], [5.518, 10.246, 5.558], [3.838, 4.113, 23.44], [2.441, 7.466, 19.513], [6.323, 9.362, 21.672], [7.798, 2.362, 23.059], [8.801, 5.848, 19.306], [10.021, 6.272, 17.76], [4.987, 2.745, 17.832], [1.073, 2.359, 21.673], [3.841, 7.611, 23.436], [6.32, 2.363, 21.676], [9.045, 2.371, 21.472], [3.841, 0.612, 23.436], [1.832, 7.06, 16.754], [5.208, 4.113, 21.966], [3.798, 9.364, 21.479], [6.735, 1.509, 16.012], [4.561, 6.026, 17.698], [1.073, 5.859, 21.675], [1.398, 0.607, 23.486], [9.093, 0.614, 23.425], [7.66, 0.711, 19.436], [-0.04, 4.109, 21.958], [8.57, -0.265, 15.303], [6.652, 7.613, 23.487], [1.398, 4.107, 23.488], [9.968, 9.364, 17.83], [4.464, 0.574, 19.732], [-0.231, 0.575, 19.787], [0.647, 0.582, 17.782], [-0.037, 7.608, 21.956], [3.794, 5.864, 21.481], [1.041, 0.065, 15.764], [5.036, 7.615, 19.833], [4.341, 0.458, 15.928], [-0.269, 9.637, 14.415], [10.137, 7.779, 15.032], [6.218, 7.544, 18.014], [-0.037, 0.608, 21.955], [6.654, 0.611, 23.486], [1.993, -0.81, 18.412], [7.708, 7.727, 19.444], [8.641, 9.51, 19.36], [3.746, 2.454, 19.332], [1.398, 7.61, 23.487], [1.446, 5.581, 14.313], [6.322, 5.862, 21.677], [1.076, 9.36, 21.67], [2.872, -0.204, 14.843], [4.437, 8.592, 17.513], [4.984, 4.218, 19.842], [9.091, 4.114, 23.432], [8.837, 2.27, 19.406], [9.093, 7.611, 23.427], [7.799, 5.86, 23.06], [3.793, 2.367, 21.481], [9.046, 5.863, 21.471], [6.651, 4.112, 23.49], [2.544, 2.358, 23.065], [7.799, 9.36, 23.057], [5.21, 0.611, 21.965], [9.049, 9.363, 21.471], [2.545, 9.358, 23.063], [-0.326, 7.577, 19.907], [3.61, 5.828, 19.436], [1.203, 4.339, 16.571], [0.859, 7.88, 18.306], [2.545, 5.858, 23.065], [5.211, 7.612, 21.964], [3.718, 9.224, 19.299], [-0.27, 4.133, 19.719], [6.234, 4.142, 16.17], [0.019, 6.004, 15.757], [1.579, 9.318, 13.439], [0.947, 3.616, 18.254], [2.638, 4.426, 15.334], [3.696, 7.212, 16.379], [3.555, 2.928, 15.154], [9.56, 5.691, 12.285], [7.666, 3.822, 19.241], [2.87, 0.823, 13.185], [3.882, 5.851, 15.002], [4.982, 2.237, 16.028], [6.836, 5.5, 15.02], [10.026, 2.293, 17.75], [2.759, 6.867, 13.832], [7.114, 9.392, 17.528], [2.072, 1.935, 18.341], [2.456, 4.248, 19.216], [5.263, 1.192, 12.568], [8.67, 5.277, 15.376], [6.172, 4.198, 18.136], [6.751, -0.342, 15.774], [7.166, 5.792, 18.09]]}, "run_times": ["melt and quench of 2 cells with the learned potential PET-MAD, 64 runs (165 atoms): 2,039 to 6,008 s each on 4 vCPUs (AMD EPYC, Intel Xeon).", "r²SCAN relaxation, 128 runs (165 atoms): 120 to 684 s each on 16 vCPUs (AMD EPYC, Intel Xeon).", "HSE06 single point, 4 runs (165 atoms): 611 to 783 s each on 16 vCPUs (AMD EPYC)."]}